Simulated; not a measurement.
{"formula": "CsTlCl2", "space_group": "R-3m", "property": "spin–orbit splittings at the band edges", "method": {"name": "r²SCAN with spin–orbit coupling", "program": "dft", "known_error": "In our tests on 11 semiconductors with no atom heavier than tellurium, r²SCAN's split-off energies were typically 5% under the measured ones (in Carrier and Wei, arXiv:cond-mat/0403409), while its gaps are usually too narrow, and its spin splittings have had only one test against measurement (Sakano et al., arXiv:1205.3005)."}, "notes": ["The bands, and so the gap, were made self-consistent with spin–orbit coupling, with no atom moved.", "The crystal has an inversion, which with time reversal keeps every level twofold, so no band's spins are split.", "Coordinates of k are in the reciprocal axes of the conventional cell.", "The remaining notes are on the crystal's structure and ground state.", "Without spin–orbit coupling, the gap in r²SCAN+rVV10 of a halide of Tl or Pb is typically about 10% too narrow.", "With spin–orbit coupling a gap in r²SCAN+rVV10 is usually too narrow, so it needn't be nearer the real one than the gap without."], "values": {"r²SCAN_gap_without_the_coupling_eV": 3.88, "r²SCAN_gap_with_the_coupling_eV": 3.67, "valence_top_at": "near k = (0.27, 0.27, 1.5)", "conduction_bottom_at": "zone-boundary point k = (0, 0, 1.5)", "valence_spin_splitting_meV": 0, "valence_spin_splitting_coefficient_α_eV_Å": 0, "conduction_spin_splitting_meV": 0, "conduction_spin_splitting_coefficient_α_eV_Å": 0}, "structure": {"cell": {"a": 4.705, "c": 22.835}, "sites": [["Cs", "3a", 0, 0, 0], ["Tl", "3b", 0, 0, 0.5], ["Cl", "6c", 0, 0, 0.2425]], "relaxed_in": "r²SCAN+rVV10", "starting_structure": "a calculated one from the Alexandria database"}, "ground_state": {"method": "r²SCAN+rVV10", "program": "dft", "energy_above_hull_meV_per_atom": 47, "magnetic_order": "none"}, "notes_on_the_results": {"notes": ["Without the coupling, neither edge is a threefold level that lies clear of the other bands, so no split-off energy is given."]}, "run_times": {"this_property": ["r²SCAN single point, 2 runs (4 atoms): 6 s (64 k-points) and 7 s (256 k-points) on 4 vCPUs (Intel Xeon).", "r²SCAN single point with band energies, 2 runs (4 atoms, 64 k-points): 2 s (bands at 20 k-points) and 9 s (bands at 49 k-points) on 4 vCPUs.", "r²SCAN+SOC single point with band energies (4 atoms, 64 k-points, with a search for the band edges over many further k-points): 6 s on 16 vCPUs (Intel Xeon).", "Together these used 3.2 vCPU-minutes."]}}